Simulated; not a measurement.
{"formula": "SrSnSe2", "space_group": "Cm", "property": "band gap", "method": {"name": "HSE06, without phonons or spin–orbit coupling, but for the values that name the coupling", "program": "dft"}, "notes": ["The change that spin–orbit coupling makes to the gap is from HSE06 made self-consistent with it.", "In our tests on 16 gaps under 4 eV, HSE06 with the coupling was 0.2 eV narrower than measured on average, and it can be 1 eV narrower in an ionic crystal.", "Coordinates of k are in the reciprocal axes of the conventional cell."], "structure": {"cell": {"a": 6.189, "b": 6.137, "c": 6.192, "beta": 89.62}, "sites": [["Sr", "2a", 0, 0, 0], ["Sn", "2a", 0.4827, 0, 0.5201], ["Se", "2a", 0.0305, 0, 0.5023], ["Se", "2a", 0.4986, 0, 0.9703]], "relaxed_in": "r²SCAN+rVV10", "starting_structure": "a calculated one from the Alexandria database"}, "values": {"band_gap_eV": 0.7, "gap_type": "direct", "valence_top_at": "zone-boundary point k = (0.5, 0.5, 0.5)", "conduction_bottom_at": "zone-boundary point k = (0.5, 0.5, 0.5)", "least_direct_gap_eV": 0.7, "band_gap_with_spin_orbit_eV": 0.63, "least_direct_gap_with_spin_orbit_eV": 0.63}, "ground_state": {"method": "r²SCAN+rVV10", "program": "dft", "energy_above_hull_meV_per_atom": 18, "band_gap_eV": 0.55, "band_gap_with_spin_orbit_eV": 0.48, "magnetic_order": "none"}, "notes_on_the_results": {"on_the_method": {"known_error": "In our tests on 27 semiconductors to which it gave under 1 eV, HSE06 missed the measured gap by 0.2 eV on average."}}, "run_times": {"this_property": ["HSE06 single point with band energies, 2 runs (4 atoms): 14 s (32 k-points, bands at 2 k-points) and 17 s (108 k-points, bands at 1 k-point) on 16 vCPUs.", "HSE06+SOC single point with band energies (4 atoms, 32 k-points, bands at 2 k-points): 2.5 min on 16 vCPUs (Intel Xeon).", "Together these used 47 vCPU-minutes."]}}